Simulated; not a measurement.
{"formula": "Ta5Co4P4", "space_group": "I4/m", "property": "plasma frequency and Fermi velocity", "method": {"name": "r²SCAN", "program": "The DFT code and BoltzTraP2 26.3.1", "known_error": "In our tests on 28 metals, its plasma frequencies missed the measured ones by 13% in the median and were mostly too high, most of all in the magnets Fe and FeSn, at 1.7 and 2.6 times the measured."}, "notes": ["BoltzTraP2 interpolated the bands from 638 irreducible k-points. The sums over the Fermi surface are at 300 K, without spin–orbit coupling. The plasma frequency is Drude's, unscreened. All electrons are taken to have one mean free path λ, which isn't calculated. Correlations that make electrons heavier are left out.", "These are the figures of the magnetic order that is given, and can change much with that order.", "The remaining notes are on the crystal's structure and ground state.", "r²SCAN puts the magnetic metals Cr, Fe and Co too low in energy beside many of their compounds, so one that has been made can seem unstable, most of all where that element is among its competing phases.", "r²SCAN can give a metal moments that are too large, or that the real one lacks, and can choose the wrong order."], "values": {"plasma_frequency_eV": 1.85, "rms_fermi_velocity_1e5_m_per_s": 1.77, "resistivity_times_mean_free_path_1e-16_ohm_m2": 28.0, "lowest_plasma_frequency_eV": 1.77, "highest_plasma_frequency_eV": 1.99, "resistivity_times_mean_free_path_along_best_axis_1e-16_ohm_m2": 22.8, "resistivity_times_mean_free_path_along_worst_axis_1e-16_ohm_m2": 31.6}, "structure": {"cell": {"a": 9.855, "c": 3.496}, "sites": [["Ta", "2a", 0, 0, 0], ["Ta", "8h", 0.3035, 0.3686, 0], ["Co", "8h", 0.1106, 0.5811, 0], ["P", "8h", 0.0543, 0.2616, 0]], "relaxed_in": "r²SCAN", "starting_structure": "a guess, made by putting other elements into another crystal's structure, and relaxing or resizing it with learned potentials"}, "ground_state": {"method": "r²SCAN", "program": "dft", "energy_above_hull_meV_per_atom": 18, "magnetic_order": "antiferromagnetic"}, "notes_on_the_results": {"notes": ["The plasma frequency is 1.77 eV in the ab plane and 1.99 along c, with a root mean square of 1.85. On their own k-mesh, these sums have 0.54 states per eV and atom at the Fermi level.", "The resistivity times λ is 31.6 × 10⁻¹⁶ Ω m² in the ab plane and 22.8 along c, with a harmonic mean of 28.0."]}, "run_times": {"this_property": ["r²SCAN single point with band energies, 8 runs (26 atoms, 324 k-points, spin-polarised): from 34 s (bands at 40 k-points) to 3.0 min (bands at 320 k-points) on 16 vCPUs (AMD EPYC), summing to 16 min.", "BoltzTraP2, band interpolation and Boltzmann transport, 4 runs (26 atoms): from 4 s (22 bands, 40 irreducible k-points) to 7 s (24 bands, 638 irreducible k-points) on 4 vCPUs (AMD EPYC), summing to 20 s.", "Together these used 4.2 vCPU-hours."]}}